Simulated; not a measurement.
{"material": "amorphous Ag₁₁Sb₉Te₈₀", "family": "selector and phase-change alloys", "design": {"base": "Te", "second": "Ag", "second_percent": 11, "third": "Sb", "third_percent": 9, "fourth": null, "fourth_percent": 0}, "nominal_atomic_percent": {"Ag": 11.0, "Sb": 9.0, "Te": 80.0}, "method": "One cell of this glass, which learned potentials quenched from the melt and DFT then relaxed. One cell's values scatter about the glass's. The melts were cooled under a load, which was chosen to bring six trial glasses near their measured densities. So fast a quench leaves more disorder than a real glass has, and the composition may really crystallise or unmix. VASP then calculated the cells in r²SCAN+rVV10 at one k-point, without spin. A cell counts as relaxed if no force is over 0.15 eV/Å. A learned potential proposes how the ions follow a strain or a field, and directions in which it slides are pinned. That can leave one cell's modulus a fifth too high. The moduli are Voigt's averages, an upper bound. Neighbours are counted within 0.4 Å of the sum of their covalent radii but not across four-membered rings, and their means are over the atoms. The mean bond length averages each kind of bond's median. The formation energy is from the elements' crystals and molecules, whose runs had their own cutoff and k-meshes, with no correction. The electrons' responses are plain r²SCAN's. The spectrum is of independent electrons on a finer mesh, with the empty bands raised by HSE06's shift. Tauc's line is fitted where α is 100,000 to 400,000 per cm. The index is at 1550 nm, from that spectrum alone. The index leaves out the defects' absorption, below the Tauc gap or under 0.25 eV in r²SCAN. A nearly gapless cell's index can be a fifth from the others'.", "check_against_measurements": {"summary": "Against measurements on chalcogenide films and glasses, this method's mean error, and its root-mean-square error in a change, were: density 3% low and 4% (32 cases, and 1 with no value); Young's modulus 14% low and 20% (32 cases); index 7% high and 11% (18 cases); dielectric constant κ 4% high and 24% (8 cases, and 2 with no value); Tauc gap 22% low and 29% (27 cases). Over amorphous materials of all sorts, they were 1% high and 2% for 50 bond lengths, and 1% high and 13% for 53 coordination numbers. Between like materials the Tauc gap did no better than predicting no change. There were too few cases to judge dielectric constant κ. No formation energy or thermal conductivity was compared.", "properties": {"density": {"bar": "met", "least_change_taken_as_resolved": "10%"}, "Young's modulus": {"bar": "missed, with an error in a change of 20%, against a bar of 13% and 44% for predicting no change", "least_change_taken_as_resolved": "22%"}, "refractive index": {"bar": "missed, with an error in a change of 11%, against a bar of 3.5% and 22% for predicting no change", "least_change_taken_as_resolved": "13%"}, "mean bond length": {"bar": "missed, with an error in a change of 2.7% among films, against a bar of 2% and 22% for predicting no change", "least_change_taken_as_resolved": "4%"}, "mean coordination number": {"bar": "missed, with an error in a change of 13% (15% among films), against a bar of 10% and 69% for predicting no change", "least_change_taken_as_resolved": "17%"}}, "failed": {"Tauc gap, between like materials": "an error in a change of 29%, against a bar of 9% and 24% for predicting no change"}}, "atoms_in_the_cell": {"Ag": 11, "Sb": 9, "Te": 80}, "density_g_per_cm3": 6.186, "youngs_modulus_gpa": 22.909, "mean_coordination": 2.98, "mean_bond_length_angstrom": 2.872, "formation_energy_ev_per_atom": 0.073, "refractive_index": 4.873, "bulk_modulus_gpa": 21.379, "shear_modulus_gpa": 8.669, "hse06_gap_between_levels_at_gamma_ev": 0.288, "failures": ["It gave no response to a field. Its gap in r²SCAN is under 0.25 eV, which is too narrow for a finite field."], "structure_from_the_learned_potential": {"cubic_cell_side_angstrom": 14.765, "positions_angstrom": {"Ag": [[5.347, 1.41, 0.872], [4.821, 2.975, 12.714], [3.81, 3.415, 4.942], [6.603, 3.569, 10.348], [11.247, 5.679, 11.754], [12.858, 5.095, 1.554], [10.763, 12.986, 1.817], [3.546, 5.358, 2.743], [10.356, 7.657, 6.846], [3.3, 14.527, 1.975], [14.128, 8.355, 12.658]], "Sb": [[10.571, 0.216, 13.113], [13.03, 13.646, 6.75], [10.29, 8.239, 2.553], [6.962, 12.13, 14.121], [4.269, 10.208, 9.873], [0.142, 7.193, 6.686], [14.606, 14.103, 14.143], [12.666, 1.015, 3.547], [6.212, 6.447, 0.749]], "Te": [[1.241, 7.322, 10.758], [14.002, 10.931, 9.664], [7.168, 10.215, 10.46], [4.173, 13.41, 12.864], [0.583, 6.241, 2.415], [0.92, 13.072, 1.912], [8.413, 8.299, 4.912], [6.602, 7.211, 7.687], [2.176, 3.813, 0.734], [10.016, 5.576, 1.779], [10.51, 11.256, 4.665], [3.108, 1.068, 6.492], [9.382, 0.532, 2.498], [11.562, 5.196, 7.264], [2.367, 1.6, 10.689], [6.41, 9.355, 13.116], [6.357, 3.44, 7.493], [3.614, 9.748, 12.64], [2.989, 1.383, 14.185], [11.854, 8.353, 10.79], [1.017, 1.816, 8.3], [10.982, 12.149, 8.679], [8.863, 7.568, 9.366], [8.839, 2.389, 11.548], [12.17, 8.94, 0.05], [1.227, 11.263, 6.215], [3.815, 3.944, 10.116], [0.517, 10.98, 12.788], [0.261, 13.459, 8.752], [7.777, 0.272, 0.152], [4.774, 9.502, 5.089], [6.744, 10.053, 2.724], [7.445, 13.809, 10.044], [12.247, 1.546, 7.27], [12.119, 12.74, 14.132], [11.77, 10.116, 6.897], [5.257, 0.837, 3.691], [4.728, 5.666, 13.248], [6.045, 3.918, 2.035], [4.446, 7.024, 9.425], [7.373, 5.776, 4.03], [13.211, 2.9, 10.548], [4.612, 12.326, 4.821], [0.215, 0.308, 4.974], [10.202, 9.329, 12.844], [8.392, 2.806, 5.6], [13.865, 1.654, 0.977], [12.321, 3.783, 3.967], [8.708, 0.155, 6.366], [9.864, 4.884, 9.418], [13.298, 5.742, 13.658], [0.164, 3.736, 12.564], [13.807, 6.217, 9.143], [11.244, 2.501, 0.163], [7.368, 13.766, 3.818], [6.27, 0.619, 12.184], [12.891, 0.267, 11.44], [12.295, 7.666, 4.458], [8.084, 11.83, 7.809], [1.351, 10.564, 0.686], [8.941, 10.92, 1.005], [5.109, 12.38, 7.534], [14.001, 9.146, 2.737], [2.009, 9.313, 4.425], [8.272, 3.337, 14.14], [1.634, 7.273, 14.717], [6.886, 6.219, 11.506], [9.0, 6.084, 13.572], [1.978, 2.296, 3.096], [12.873, 11.937, 3.402], [9.276, 12.53, 11.804], [5.483, 0.825, 7.912], [10.056, 0.833, 8.839], [3.448, 13.009, 10.233], [0.115, 4.586, 5.338], [3.906, 7.999, 1.475], [4.693, 6.1, 5.194], [1.41, 9.433, 8.622], [2.381, 5.583, 7.106], [4.875, 11.791, 1.378]]}}, "structure_relaxed_by_dft": {"cubic_cell_side_angstrom": 14.967, "positions_angstrom": {"Ag": [[5.402, 1.454, 0.9], [4.776, 3.033, 12.839], [3.944, 3.466, 4.984], [6.96, 3.863, 10.369], [11.563, 5.427, 11.587], [13.156, 4.92, 1.238], [10.794, 13.069, 2.005], [3.722, 5.218, 2.737], [10.683, 7.626, 6.793], [3.133, 14.907, 2.003], [14.386, 8.459, 12.809]], "Sb": [[10.688, 0.265, 13.381], [13.441, 13.82, 6.848], [10.376, 8.539, 2.71], [6.924, 12.38, 14.597], [4.457, 10.315, 10.039], [0.131, 7.234, 6.699], [14.651, 14.241, 14.34], [12.822, 1.106, 3.573], [6.389, 6.551, 0.708]], "Te": [[1.352, 7.47, 10.857], [14.429, 11.143, 9.872], [7.28, 10.326, 10.746], [4.279, 13.687, 13.149], [0.376, 6.662, 2.029], [0.893, 13.2, 1.833], [8.552, 8.389, 5.105], [6.705, 7.157, 7.709], [2.156, 3.917, 0.751], [9.625, 5.868, 2.146], [10.635, 11.422, 5.024], [3.155, 1.239, 6.608], [9.349, 0.372, 2.683], [11.891, 5.186, 7.353], [2.289, 1.744, 10.874], [6.394, 9.552, 13.467], [6.5, 3.559, 7.611], [3.659, 9.912, 12.787], [3.035, 1.468, 14.395], [12.196, 8.192, 10.86], [0.969, 1.818, 8.422], [10.818, 11.61, 9.239], [9.025, 7.615, 9.339], [8.91, 2.451, 11.804], [12.185, 8.977, 0.054], [1.089, 11.346, 6.233], [4.002, 3.861, 10.175], [0.461, 11.097, 12.89], [0.321, 13.822, 9.016], [7.84, 0.288, 0.266], [4.764, 9.873, 5.214], [6.774, 10.156, 2.918], [7.536, 14.156, 10.325], [12.429, 1.483, 7.19], [12.135, 12.921, 14.472], [11.945, 10.114, 7.132], [5.181, 0.876, 3.729], [4.942, 5.708, 13.404], [6.22, 4.008, 1.983], [4.642, 7.062, 9.595], [7.574, 5.857, 4.13], [13.337, 2.934, 10.744], [4.426, 12.694, 4.852], [0.202, 0.285, 5.004], [10.37, 9.036, 12.844], [8.414, 2.757, 5.668], [14.138, 1.6, 1.047], [12.66, 3.95, 3.797], [8.759, 0.156, 6.567], [9.983, 4.901, 9.326], [13.479, 5.844, 13.63], [0.234, 3.884, 12.577], [14.198, 6.187, 9.229], [11.463, 2.71, 0.213], [7.231, 13.901, 3.983], [6.356, 0.734, 12.443], [12.939, 0.298, 11.601], [12.564, 7.791, 4.332], [8.209, 11.845, 8.166], [1.389, 10.697, 0.603], [8.977, 11.041, 1.119], [5.064, 12.761, 7.621], [14.182, 9.386, 2.55], [2.03, 9.427, 4.51], [8.661, 3.512, 14.379], [1.803, 7.397, 14.696], [7.039, 6.419, 11.57], [9.324, 6.233, 13.413], [1.952, 2.547, 3.176], [12.889, 12.095, 3.579], [9.306, 12.92, 12.07], [5.569, 0.849, 7.992], [10.314, 0.851, 8.878], [3.867, 13.177, 10.36], [0.16, 4.638, 5.348], [3.937, 7.841, 1.597], [4.478, 6.271, 5.301], [1.407, 9.568, 8.632], [2.453, 5.613, 7.155], [4.891, 11.83, 1.608]]}}, "run_times": ["melt and quench on the learned potential PET-MAD-S 1.6 (with VASP's single points, to correct its pressure), 6 runs (100 atoms): 6,857 to 6,948 s each on 4 vCPUs (AMD EPYC).", "r²SCAN+rVV10 relaxation in VASP, 6 runs (100 atoms): 995 to 4,646 s each on 16 vCPUs (AMD EPYC, Intel Xeon).", "r²SCAN response to a field in VASP, with no result, 3 runs: 138 to 197 s each on 16 vCPUs (AMD EPYC).", "r²SCAN+rVV10 elastic constants in VASP, 6 runs (100 atoms): 981 to 3,674 s each on 16 vCPUs (AMD EPYC, Intel Xeon).", "HSE06 levels in VASP, 4 runs (100 atoms): 334 to 435 s each on 16 vCPUs (AMD EPYC).", "r²SCAN optical spectrum in VASP, 4 runs (100 atoms): 877 to 1,155 s each on 16 vCPUs (AMD EPYC).", "r²SCAN response to a field in VASP (100 atoms): 13,570 s on 16 vCPUs (AMD EPYC)."]}